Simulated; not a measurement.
{"formula": "AgCuPd2F8", "space_group": "P-1", "property": "relaxed structure and formation energy", "method": {"name": "r²SCAN", "program": "dft", "known_error": "On oxides and halides in our tests, it missed measured formation enthalpies by 0.07 eV per atom and volumes by 1% on average. Its competing phases and elements may have used any of our builds. Put on one zero, their energies agreed within 0.13 meV per atom in nine of ten, but about one magnetic run in fifty ended in another state."}, "notes": ["A learned potential took the relaxation's first steps, and DFT finished it. No distortion of lower symmetry was looked for, except any that an order of spins or orbitals brings, so the crystal may be unstable against one.", "The hull is built from a list of measured and predicted phases of these elements, in the same method. Most of those were relaxed by a learned potential and then loosely by DFT, which in a few left the potential's cell as it was.", "In our tests the cohesive energies of 22 transition metals missed by 0.4 eV per atom on average, and a compound carries its elements' errors in proportion.", "The states at the Fermi level are averaged over about 0.1 eV.", "A label such as Pd1 counts that element's sites, in the structure's order.", "Our list of phases has no other structure of this formula, so none was compared.", "Without a U, r²SCAN can turn an insulating oxide or halide with moments into a metal.", "r²SCAN can give a metal moments that are too large, or that the real one lacks, and can choose the wrong order."], "values": {"formation_energy_eV_per_atom": -1.463, "energy_above_hull_meV_per_atom": 63, "cohesive_energy_eV_per_atom": 3.3, "band_gap_eV": 0.0, "states_at_fermi_level_per_eV_per_atom": 0.34, "unenhanced_sommerfeld_coefficient_mJ_per_K2_per_mol_of_atoms": 0.8, "density_g_per_cm3": 5.59, "volume_Å3_per_atom": 13.28, "magnetic_order": "ferromagnetic", "kind_of_order_is_decided_in_this_method": true, "net_moment_μB_per_formula_unit": 2.0, "dimensions_of_bonding": 3, "is_polar": false, "nearest_neighbours_Å": {"Cu–F": 1.89, "Pd–F": 1.95, "Ag–F": 2.28}, "neighbours": {"Ag": "7 F at 2.28 to 2.73 Å", "Cu": "6 F (4 at 1.89 to 1.95 and 2 at 2.20 to 2.35 Å) [CuF₆ octahedron, uneven bonds, angles 77 to 106°]", "Pd1": "5 F (4 at 1.95 to 2.00 and 1 at 2.74 Å) [PdF₄ square; 1 more F at 2.89 Å]", "Pd2": "6 F (4 at 1.95 to 2.01 and 2 at 2.35 to 2.43 Å)", "F1 and F6": "1 Cu at 1.93 to 1.95 Å, 1 Pd at 1.98 to 2.01 Å (Cu–F–Pd 128 to 133°) and 1 Ag at 2.46 to 2.57 Å", "F2": "1 Cu at 1.89 Å and 2 Pd at 2.00 and 2.74 Å", "F3 and F4": "1 Pd at 1.95 to 1.96 Å, 1 Ag at 2.31 Å and 1 Cu at 2.20 to 2.35 Å", "F5": "1 Pd at 1.95 Å and 2 Ag at 2.28 and 2.73 Å", "F7": "1 Cu at 1.93 Å and 2 Pd at 2.01 and 2.43 Å", "F8": "2 Pd at 1.98 and 2.35 Å and 1 Ag at 2.37 Å"}, "shortest_distances_of_other_pairs_Å": {"Pd–Pd": 3.1, "Cu–Pd": 3.52, "Ag–Cu": 3.53, "Ag–Pd": 3.57}, "lowest_mixture_of_other_formulas": [{"formula": "PdF2", "space_group": "Pa-3", "share_of_atoms": 0.375, "formation_energy_eV_per_atom": -1.412, "structure_is_from": "the Materials Project"}, {"formula": "Ag2PdF6", "space_group": "P4_2/mnm", "share_of_atoms": 0.375, "formation_energy_eV_per_atom": -1.435, "structure_is_from": "OQMD"}, {"formula": "CuF2", "space_group": "P2_1/c", "share_of_atoms": 0.25, "formation_energy_eV_per_atom": -1.833, "structure_is_from": "the Materials Project"}], "energy_above_that_mixture_meV_per_atom": 63}, "structure": {"cell": {"a": 4.73, "b": 7.054, "c": 9.58, "alpha": 86.97, "beta": 87.32, "gamma": 89.42}, "sites": [["Ag", "2i", 0.0195, 0.4991, 0.2136], ["Cu", "2i", 0.0261, 0.9902, 0.2697], ["Pd", "2i", 0.4726, 0.7887, 0.9671], ["Pd", "2i", 0.498, 0.2538, 0.4982], ["F", "2i", 0.194, 0.2255, 0.651], ["F", "2i", 0.2048, 0.9798, 0.8855], ["F", "2i", 0.21, 0.7384, 0.6521], ["F", "2i", 0.2526, 0.7773, 0.1463], ["F", "2i", 0.2654, 0.4045, 0.9626], ["F", "2i", 0.2766, 0.1944, 0.2049], ["F", "2i", 0.2831, 0.968, 0.4206], ["F", "2i", 0.3059, 0.4771, 0.4109]], "relaxed_in": "r²SCAN", "before_relaxation": {"source": "a calculated one from the Alexandria database", "space_group": "C2/m", "cell": {"a": 7.096, "b": 6.752, "c": 7.118, "beta": 94.83}, "sites": [["Ag", "2a", 0, 0, 0], ["Cu", "2c", 0, 0, 0.5], ["Pd", "4i", 0.4878, 0, 0.7356], ["F", "4i", 0.2867, 0, 0.5161], ["F", "4i", 0.3221, 0, 0.0398], ["F", "8j", 0.0043, 0.2009, 0.2788]]}}, "notes_on_the_results": {"notes": ["The crystal's relaxation began in space group C2/m with 12 atoms in the primitive cell, and didn't keep that symmetry.", "Through its 7 F, Ag shares edges with 1 Ag, 2 Cu and 1 Pd, and corners with 6 Pd. Through its 6 F, Cu shares edges with 2 Ag, and corners with 8 Pd. Through its 5 F, Pd1 shares edges with 1 Ag and 1 Pd, and corners with 2 Ag and 4 Cu. Through its 6 F, Pd2 shares edges with 2 Pd, and corners with 4 Ag and 4 Cu.", "The formation energy is relative to fcc Ag, fcc Cu, fcc Pd (ferromagnetic in r²SCAN, unlike the real metal; the moments lower that metal by about 10 meV per Pd atom) and F₂ molecules.", "The PdF₂ in the mixture lies 2 meV per atom below its usual form, which is in space group P4_2/mnm (COD 2310524)."]}, "run_times": {"relaxation_and_ground_state": ["The learned potential PET-MAD, first guess at the structure, which DFT may not use (12 atoms): 18 s on 4 vCPUs (AMD EPYC).", "r²SCAN single point, 2 runs (12 atoms): 13 s (192 k-points, light settings) and 17 s (64 k-points, spin-polarised) on 4 vCPUs (AMD EPYC).", "r²SCAN single point, 25 runs (spin-polarised): from 8 s (12 atoms, 192 k-points, light settings) to 4.5 min (48 atoms, 180 k-points) on 16 vCPUs (AMD EPYC), summing to 18 min.", "r²SCAN relaxation, 6 runs (spin-polarised): from 32 s (12 atoms, 256 k-points, 2 steps) to 9.6 min (48 atoms, 180 k-points, 7 steps) on 16 vCPUs (AMD EPYC), summing to 19 min.", "r²SCAN single point with band energies, 3 runs (24 atoms, 280 k-points, spin-polarised): from 91 s (bands at 15 k-points) to 2.0 min (bands at 370 k-points) on 16 vCPUs (AMD EPYC), summing to 5.3 min.", "Together these used 11 vCPU-hours."]}}